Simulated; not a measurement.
{"formula": "K2La2PaSe6", "space_group": "C2/m", "property": "band gap", "method": {"name": "HSE06, without phonons or spin–orbit coupling", "program": "dft", "known_error": "We have no test on such magnets, and in our tests on four magnetic dioxides of actinides HSE06 missed the measured gap by 0.3 eV on average."}, "notes": ["HSE06's band edges were sought on its k-mesh, at points where the ground state's bands lie at or near their edges, and where its own levels pointed to a narrower gap. So a place that symmetry doesn't fix is usually taken from those bands, and is only rough.", "Spin–orbit coupling, which is left out, splits a partly filled f shell, and may change this gap markedly.", "Coordinates of k are in the reciprocal axes of the conventional cell.", "The remaining notes are on the crystal's structure and ground state.", "Few compounds of Pa have been made, so a missing competing phase is likelier than usual.", "A partly filled 5f shell has several states in r²SCAN, and a calculation can end in one that is up to 0.1 eV per atom above the lowest, with another gap and another ranking of the magnetic orders.", "r²SCAN puts the filled 5f levels of protactinium too high and the empty ones too low, so the real gap may be much wider than r²SCAN's.", "r²SCAN+rVV10 can choose the wrong magnetic order, or give one to a crystal that really has none."], "caution": "The crystal's structure or ground state is in some doubt; see the notes after the results.", "structure": {"cell": {"a": 7.56, "b": 12.969, "c": 8.001, "beta": 108.5}, "sites": [["K", "4g", 0, 0.1702, 0], ["La", "4h", 0, 0.3344, 0.5], ["Pa", "2c", 0, 0, 0.5], ["Se", "4i", 0.2456, 0, 0.2909], ["Se", "8j", 0.2296, 0.1608, 0.7089]], "relaxed_in": "r²SCAN+rVV10", "starting_structure": "a calculated one from the Alexandria database"}, "values": {"band_gap_eV": 2.17, "gap_type": "direct", "valence_top_at": "near k = (0, 0.97, 0)", "conduction_bottom_at": "near k = (0, 0.97, 0)", "least_direct_gap_eV": 2.17, "band_gap_with_spin_orbit_eV": null}, "ground_state": {"method": "r²SCAN+rVV10", "program": "dft", "energy_above_hull_meV_per_atom": 45, "band_gap_eV": 0.85, "band_gap_with_spin_orbit_eV": 0.7, "magnetic_order": "ferromagnetic", "kind_of_order_is_decided_in_this_method": false}, "notes_on_the_results": {"notes": ["Both edges belong to the majority spin.", "The valence bands are as high at Γ, to within 0.01 eV.", "HSE06 with spin–orbit coupling isn't set up here for magnets. The change that the coupling makes in r²SCAN+rVV10 would leave a gap of 2.02 eV, but what it does to this partly filled shell there needn't hold in HSE06.", "The remaining notes are on the crystal's structure and ground state.", "The ground state's moments on protactinium are the spins alone, without the orbital moments that spin–orbit coupling brings. The real moments on protactinium, and their order, may be quite different, or they may vanish.", "The magnetic order is undecided, since the lowest states are too close to rank with confidence. The spins lie 7.5 Å or more apart and hardly couple, so they would be paramagnetic at all but the lowest temperatures."]}, "run_times": {"this_property": ["HSE06 single point with band energies, 2 runs (11 atoms, 3×3×3 k-mesh, bands at 5 k-points, spin-polarised): 4.5 to 6.1 min each on 16 vCPUs.", "PBEsol+U single point, 2 runs (11 atoms, 8 k-points, spin-polarised): 7 to 96 s each on 4 vCPUs (AMD EPYC).", "PBEsol+U search for the lowest filling of the orbitals (11 atoms, 8 k-points, spin-polarised, light settings): 65 s on 4 vCPUs (AMD EPYC).", "Together these used 3.0 vCPU-hours."]}}